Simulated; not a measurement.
{"formula": "Au2GaAl", "space_group": "P2_1/c", "property": "orbital make-up of the electronic states", "method": {"name": "r²SCAN, with Löwdin's projections of the states", "program": "our DFT code", "known_error": "In our tests on 61 crystals, our DFT code and VASP agreed within 0.05 eV on a centre and 1 point on a share nine times in ten, but another choice of orbitals often changes a share by 10 to 60% of itself, and typically moves a centre by 0.1 eV, or by 0.3 for an early metal's d and 0.7 for a metal's p."}, "notes": ["Our DFT code projects the states on free atoms' orbitals, made orthogonal by Löwdin's method, and our own script averages over energy, so counts and shares are approximate.", "A shell's centre is the mean energy of the middle 80% of its filled states, over all its element's atoms, and its marks are the means around their 10% and 90% points. Its count includes its share of the bonds, so a formally empty shell has one too.", "Energies are from the Fermi level, and states are counted down to −12 eV, or −17 for Ga 4s, Ga 4p and Al 3p. A shell may have gaps between its marks, so its centre is a mean and needn't be a level. Weight in a distant band can pull a mark far out, and the centre too.", "Densities of states are of both spins, and are converged to about 5%, except beside narrow peaks and in dips. Those at the Fermi level are averaged over about 0.1 eV, so beside a steep edge they take in its tail.", "The rest of the states lies in shells that aren't named, such as most elements' outer s, or in no orbital, as between the atoms. Most metals' empty p shells aren't projected on, so their neighbours' counts and shares take in part of that weight.", "These states are calculated without spin–orbit coupling, which would split Au 5d."], "values": {"filled_shells": {"Au 5d": {"electrons_per_atom": 9.6, "centre_eV": -5.41, "lower_mark_eV": -6.9, "upper_mark_eV": -3.9}, "Ga 4s": {"electrons_per_atom": 1.4, "centre_eV": -5.97, "lower_mark_eV": -9.2, "upper_mark_eV": -1.3}, "Ga 4p": {"electrons_per_atom": 2.0, "centre_eV": -3.62, "lower_mark_eV": -7.8, "upper_mark_eV": -0.5}, "Al 3p": {"electrons_per_atom": 2.2, "centre_eV": -4.4, "lower_mark_eV": -8.4, "upper_mark_eV": -0.7}}, "states_at_the_fermi_level_per_eV_per_atom": 0.32, "mean_states_per_eV_per_atom_in_ranges_from_the_fermi_level": {"−1.5 to 0 eV": 0.33, "−0.3 to 0 eV": 0.3, "0 to 0.3 eV": 0.34, "0 to 1.5 eV": 0.3}, "shares_at_the_fermi_level_percent": {"Ga 4p": 33, "Al 3p": 26, "Au 5d": 12, "Ga 4s": 7, "the rest": 22}, "states_at_the_fermi_level_per_eV_per_atom_of_its_element": {"Au 5d": 0.077, "Ga 4s": 0.09, "Ga 4p": 0.42, "Al 3p": 0.32}}, "structure": {"cell": {"a": 7.601, "b": 6.697, "c": 6.092, "beta": 104.62}, "sites": [["Au", "4e", 0.1112, 0.1984, 0.0214], ["Au", "4e", 0.3164, 0.6874, 0.6091], ["Ga", "4e", 0.359, 0.0533, 0.7826], ["Al", "4e", 0.1171, 0.5521, 0.8544]], "relaxed_in": "r²SCAN", "starting_structure": "a calculated one from the Alexandria database"}, "ground_state": {"method": "r²SCAN", "program": "our DFT code", "energy_above_hull_meV_per_atom": 60, "magnetic_order": "none"}, "notes_on_the_results": {"notes": ["Within 1.5 eV of the Fermi level the density of states, per eV and atom and averaged over about 0.1 eV, is highest (0.37) at −1.00 eV. Within 1.5 eV of the Fermi level it is lowest (0.26) at +1.05 eV."]}, "run_times": {"this_property": ["Our DFT code, r²SCAN single point with density of states (16 atoms, 180 k-points, 990-point k-mesh for the density of states): 43 s on 16 vCPUs (AMD EPYC)."]}}